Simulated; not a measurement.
{"formula": "Y4PtS2", "space_group": "Cmcm", "property": "surface energy and work function", "of": {"face": "(0 0 1)", "termination": "half a plane of YPt, with Y at 1.71 Å beneath it as cut"}, "method": {"name": "r²SCAN on a slab", "program": "dft", "known_error": "In our r²SCAN tests on four faces of Fe and Ni, work functions were 0.25 to 1.0 eV too low, and Fe's mean surface energy matched measurement; other magnets' are untested."}, "notes": ["The slab was started in the crystal's magnetic order, and no other was tried at the face.", "The surface stress is rough: in our test on one face of a metal, it went from 0.8 to 1.9 N/m with the mesh and the thickness.", "The cut leaves half of one plane on each side, and a face that ends in a whole plane can have very different values.", "The cut breaks 8.2 Y–Pt (2.91 Å), 4.1 Y–S (2.79 Å) and 4.1 Y–Y (3.42 Å) bonds per nm², for the two new faces together.", "The slab is bare and stoichiometric. A learned potential (PET-OMat) chose its cut and starting positions, from which r²SCAN relaxed it. A reconstruction may have been missed, and no other thickness was tried.", "The values leave out spin–orbit coupling."], "caution": "The crystal's structure or ground state is in some doubt; see the notes after the results.", "structure": {"cell": {"a": 3.829, "b": 12.783, "c": 13.631}, "sites": [["Y", "4a", 0, 0, 0], ["Y", "4c", 0, 0.4473, 0.25], ["Y", "8f", 0, 0.2821, 0.6246], ["Pt", "4c", 0, 0.1099, 0.25], ["S", "8f", 0, 0.3618, 0.0614]], "relaxed_in": "r²SCAN", "starting_structure": "a calculated one from the Alexandria database", "slab": {"atoms": 28, "thickness_A": 13.6, "surface_cell": {"a": 3.83, "b": 12.78, "gamma": 90.0}}}, "values": {"surface_energy_J_per_m2": 1.26, "work_function_eV": 3.33, "tensile_surface_stress_averaged_over_directions_N_per_m": -0.2, "outer_atoms_move_out_from_slab_middle_A": {"Y": -0.15, "Pt": -0.74}}, "ground_state": {"method": "r²SCAN", "program": "dft", "energy_above_hull_meV_per_atom": 13, "magnetic_order": "ferromagnetic", "kind_of_order_is_decided_in_this_method": false}, "notes_on_the_results": {"notes": ["Another cut of this face gives 1.11 J/m², as the mean of its two sides.", "Another cut of this face gives 1.2 J/m², as the mean of its two sides.", "The remaining notes are on the crystal's structure and ground state.", "The magnetic order is undecided, since the lowest states are too close to rank with confidence. DFT often gives a metal weak moments that the real one lacks, so this one's may not be real."]}, "run_times": {"this_property": ["The learned potential PET-OMat, first guess at the structure, which DFT may not use (14 atoms): 7 s on 4 vCPUs (AMD EPYC).", "The learned potential PET-OMat, screening and relaxations of candidate slabs, 3 runs (at most 96 atoms): from 39 s (1 face) to 5.2 min (14 faces) on 16 vCPUs (AMD EPYC), summing to 6.7 min.", "r²SCAN relaxation in a fixed cell, 5 runs (spin-polarised, cell with vacuum): from 1.8 min (14 atoms, 60 k-points, 5 steps) to 7.2 min (28 atoms, 30 k-points, 8 steps) on 16 vCPUs, summing to 22 min.", "r²SCAN single point, 9 runs (spin-polarised): from 98 s (14 atoms, 675 k-points) to 10 min (84 atoms, 20 k-points, cell with vacuum) on 16 vCPUs (AMD EPYC), summing to 34 min.", "Together these used 17 vCPU-hours.", "These runs were for 5 cuts of its faces together."]}}